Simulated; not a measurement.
{"formula": "NbP2S8", "space_group": "P-4n2", "property": "surface energy and band edges", "of": {"face": "(0 0 1)", "termination": "S, with 2 S at 1.25 Å, P at 1.73 Å and S at 2.79 Å beneath it as cut"}, "method": {"name": "r²SCAN on a slab, with HSE06 for the band edges that are marked so", "program": "dft", "known_error": "In our tests on ten faces, ionisation energies were on average 0.4 eV off in HSE06 and 0.8 in r²SCAN, and up to 1.1 and 1.7 too low (MgO), and seven faces' affinities 0.3 and 0.4 eV off on average, and up to 0.9 and 1.2; the surface energy is untested."}, "notes": ["The band edges are the crystal's own, and leave out the face's states in the gap.", "The cut isn't flat, but goes round some atoms.", "The cut breaks 2.7 P–S (2.13 Å) bonds per nm², for the two new faces together.", "The slab is bare and stoichiometric. A learned potential (PET-OMat) chose its cut and starting positions, from which r²SCAN relaxed it, with its middle held. A reconstruction may have been missed.", "The remaining notes are on the crystal's structure and ground state.", "The gap in r²SCAN is typically 20 to 30% too narrow, by our tests."], "caution": "The crystal's structure or ground state is in some doubt; see the notes after the results.", "values": {"surface_energy_J_per_m2": 0.17, "ionisation_energy_eV": 5.79, "electron_affinity_eV": 4.01, "ionisation_energy_hse06_eV": 6.17, "electron_affinity_hse06_eV": 3.71, "gap_at_face_eV": 1.62, "empty_surface_states_below_conduction_bottom_eV": 0.16, "tensile_surface_stress_averaged_over_directions_N_per_m": -0.2, "outer_atoms_move_out_from_slab_middle_A": {"S": 0.1}}, "structure": {"cell": {"a": 12.155, "c": 7.579}, "sites": [["Nb", "4f", 0.0832, 0.4168, 0.25], ["P", "8i", 0.075, 0.1737, 0.0746], ["S", "8i", 0.0095, 0.7762, 0.2863], ["S", "8i", 0.0214, 0.8537, 0.8456], ["S", "8i", 0.0582, 0.5591, 0.4868], ["S", "8i", 0.1843, 0.2874, 0.0089]], "relaxed_in": "r²SCAN", "starting_structure": "a measured one from the Crystallography Open Database", "slab": {"atoms": 132, "thickness_A": 22.7, "surface_cell": {"a": 12.16, "b": 12.16, "gamma": 90.0}}}, "ground_state": {"method": "r²SCAN", "program": "dft", "energy_above_hull_meV_per_atom": 0, "magnetic_order": "none"}, "notes_on_the_results": {"notes": ["Another cut of this face gives 0.11 J/m².", "The remaining notes are on the crystal's structure and ground state.", "Its volume ends 7% larger than in the measured structure from which it began, which is beyond the usual error."]}, "run_times": {"this_property": ["The learned potential PET-OMat, first guess at the structure, which DFT may not use (44 atoms): 10 s on 4 vCPUs (AMD EPYC).", "The learned potential PET-OMat, screening and relaxations of candidate slabs, 4 runs: from 3.2 min (at most 128 atoms, 1 face) to 10 min (at most 200 atoms, 7 faces) on 16 vCPUs, summing to 21 min.", "r²SCAN relaxation in a fixed cell, 10 runs (cell with vacuum): from 44 s (88 atoms, 4 k-points, 6 steps) to 3.3 min (132 atoms, 4 k-points, 9 steps) on 16 vCPUs (AMD EPYC), summing to 16 min.", "r²SCAN single point, 20 runs: from 15 s (88 atoms, 1 k-point, cell with vacuum) to 5.0 min (132 atoms, 20 k-points, cell with vacuum) on 16 vCPUs (AMD EPYC), summing to 25 min.", "r²SCAN single point, 3 runs: from 19 s to 22 s (both of those: 44 atoms, 16 k-points) on 4 vCPUs (AMD EPYC), summing to 63 s.", "r²SCAN single point with band energies, 4 runs (132 atoms, cell with vacuum): from 2.7 min (4 k-points, bands at 8 k-points) to 5.3 min (6 k-points, bands at 12 k-points) on 16 vCPUs (AMD EPYC), summing to 15 min.", "r²SCAN single point with band energies (44 atoms, 8 k-points, bands at 1 k-point): 14 s on 4 vCPUs (AMD EPYC).", "HSE06 single point with band energies (44 atoms, 4 k-points, bands at 1 k-point): 29 s on 32 vCPUs (AMD EPYC).", "HSE06 single point, 4 runs (88 atoms, cell with vacuum): from 61 s (1 k-point) to 7.2 min (4 k-points) on 16 vCPUs (AMD EPYC), summing to 16 min.", "Together these used 25 vCPU-hours.", "These runs were for 6 cuts of its faces together."]}}